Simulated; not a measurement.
{"formula": "TiMnFeSi", "space_group": "F-43m", "property": "orbital make-up of the electronic states", "method": {"name": "r²SCAN, with Löwdin's projections of the states", "program": "our DFT code", "known_error": "In our tests on 61 crystals, our DFT code and VASP agreed within 0.05 eV on a centre and 1 point on a share nine times in ten, but another choice of orbitals often changes a share by 10 to 60% of itself, and typically moves a centre by 0.1 eV, or by 0.3 for an early metal's d and 0.7 for a metal's p."}, "notes": ["Our DFT code projects the states on free atoms' orbitals, made orthogonal by Löwdin's method, and our own script averages over energy, so counts and shares are approximate.", "A shell's centre is the mean energy of the middle 80% of its filled states, over all its element's atoms, and its marks are the means around their 10% and 90% points. Its count includes its share of the bonds, so a formally empty shell has one too.", "Energies are from the Fermi level, and states are counted down to −12 eV, or −17 for Ti 3d and Si 3p. A shell may have gaps between its marks, so its centre is a mean and needn't be a level. Weight in a distant band can pull a mark far out, and the centre too.", "Densities of states are of both spins, and are converged to about 5%, except beside narrow peaks and in dips. Those at the Fermi level are averaged over about 0.1 eV, so beside a steep edge they take in its tail.", "The rest of the states lies in shells that aren't named, such as most elements' outer s, or in no orbital, as between the atoms. Most metals' empty p shells aren't projected on, so their neighbours' counts and shares take in part of that weight.", "The remaining notes are on the crystal's structure and ground state.", "r²SCAN puts the magnetic metals Cr, Fe and Co too low in energy beside many of their compounds, so one that has been made can seem unstable, most of all where that element is among its competing phases.", "r²SCAN can give a metal moments that are too large, or that the real one lacks, and can choose the wrong order."], "structure": {"cell": {"a": 5.693}, "sites": [["Ti", "4a", 0, 0, 0], ["Mn", "4c", 0.25, 0.25, 0.25], ["Fe", "4d", 0.75, 0.75, 0.75], ["Si", "4b", 0.5, 0.5, 0.5]], "relaxed_in": "r²SCAN", "starting_structure": "a calculated one from the Open Quantum Materials Database"}, "values": {"filled_shells": {"Ti 3d": {"electrons_per_atom": 3.0, "centre_eV": -2.3, "lower_mark_eV": -5.3, "upper_mark_eV": -0.9}, "Mn 3d": {"electrons_per_atom": 6.1, "centre_eV": -1.6, "lower_mark_eV": -4.0, "upper_mark_eV": -0.3}, "Fe 3d": {"electrons_per_atom": 7.0, "centre_eV": -1.9, "lower_mark_eV": -3.9, "upper_mark_eV": -0.7}, "Si 3p": {"electrons_per_atom": 3.1, "centre_eV": -4.21, "lower_mark_eV": -5.9, "upper_mark_eV": -1.9}}, "states_at_the_fermi_level_per_eV_per_atom": 0.73, "mean_states_per_eV_per_atom_in_ranges_from_the_fermi_level": {"−1.5 to 0 eV": 1.25, "−0.3 to 0 eV": 0.85, "0 to 0.3 eV": 0.52, "0 to 1.5 eV": 0.47}, "shares_at_the_fermi_level_percent": {"Mn 3d": 55, "Fe 3d": 31, "Ti 3d": 4, "Si 3p": 2, "the rest": 8}, "states_at_the_fermi_level_per_eV_per_atom_of_its_element": {"Ti 3d": 0.12, "Mn 3d": 1.62, "Fe 3d": 0.91, "Si 3p": 0.057}}, "ground_state": {"method": "r²SCAN", "program": "our DFT code", "energy_above_hull_meV_per_atom": 101, "magnetic_order": "ferromagnetic"}, "notes_on_the_results": {"notes": ["Within 1.5 eV of the Fermi level the density of states, per eV and atom and averaged over about 0.1 eV, is highest (2.45) at −1.25 eV. It stays above half of that from −1.43 to −0.88 eV. Within 1.5 eV of the Fermi level it is lowest (0.024) at +0.70 eV."]}, "run_times": {"this_property": ["Our DFT code, r²SCAN single point with density of states (4 atoms, 11×11×11 k-mesh, 20×20×20 k-mesh for the density of states, spin-polarised): 67 s on 4 vCPUs (Intel Xeon)."]}}